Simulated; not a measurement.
{"formula": "CuCd2GaSe4", "space_group": "I-42m", "property": "quasiparticle band gap", "method": {"name": "G₀W₀ from r²SCAN with the DFT code's correction for the incomplete basis, without phonons or spin–orbit coupling, but for the values that name the coupling", "program": "The DFT code, with the basis correction from", "known_error": "In our tests on 40 compounds of Cu, G₀W₀ from r²SCAN with the basis correction and the self-energy's diagonal alone missed 26 measured band gaps by 0.3 eV on average (by 14% in the median) and by 0.8 at worst, and was too wide in 6 and too narrow in 20. It lay from 0.19 eV below to 0.78 eV above the 14 measured optical gaps, which excitons can lower, and differed from them by 7% in the median. Spin–orbit coupling was included in those tests."}, "notes": ["For the gap with spin–orbit coupling, each band edge is moved as the coupling moves it in r²SCAN."], "structure": {"cell": {"a": 5.802, "c": 11.782}, "sites": [["Cu", "2a", 0, 0, 0], ["Cd", "4d", 0, 0.5, 0.25], ["Ga", "2b", 0, 0, 0.5], ["Se", "8i", 0.2499, 0.2499, 0.3895]], "relaxed_in": "r²SCAN+rVV10", "starting_structure": "a calculated one from the Materials Project"}, "values": {"band_gap_eV": 1.35, "gap_type": "direct", "valence_top_at": "Γ", "conduction_bottom_at": "Γ", "least_direct_gap_eV": 1.35, "numerical_error_eV": 0.25, "quasiparticle_weight_at_valence_top": 0.7, "quasiparticle_weight_at_conduction_bottom": 0.79, "gap_between_the_same_states_in_r²SCAN_eV": 0.59, "gap_between_the_same_states_with_bare_exchange_eV": 8.8, "band_gap_with_spin_orbit_eV": 1.31, "least_direct_gap_with_spin_orbit_eV": 1.31}, "ground_state": {"method": "r²SCAN+rVV10", "program": "dft", "energy_above_hull_meV_per_atom": 21, "band_gap_eV": 0.56, "magnetic_order": "none"}, "notes_on_the_results": {"notes": ["G₀W₀ starts from r²SCAN without rVV10, whose gap on this structure is 0.59 eV.", "On 216 k-points, with the screening and the empty bands cut off at 100 eV, G₀W₀'s gap is an unconverged 0.93 eV between the final edge states. Extrapolating the mesh, from 64 and 216 points, changes that by +0.04 eV. The DFT code's own correction for the incomplete basis, taken from two further runs on 64 k-points, one without it and one with it and with the program's own choice of bands and screening cutoff, changes it by +0.38 eV. The numerical error is about ±0.25 eV, mostly from the basis. The basis's share of that error isn't measured for this crystal, but is taken as 40% of the correction, and at least 0.25 eV.", "The compact d levels of Cu converge very slowly with the basis in GW, so where they form a band edge, the gap rests on the DFT code's correction for that basis, and may be off by a few tenths of an eV.", "As is usual, this G₀W₀ takes only the self-energy's diagonal, and linearises the quasiparticle equation. The weights Z are from the runs without the basis correction.", "The DFT code gives the quasiparticle levels and their correction for the basis, and our own scripts extrapolate them in k-points and interpolate them onto a denser mesh of k-points."]}, "run_times": {"this_property": ["G₀W₀@r²SCAN quasiparticle energies with their ground state (8 atoms, 3×3×3 k-mesh, 518 bands, 100 eV screening cutoff): 25 s on 4 vCPUs (AMD EPYC).", "G₀W₀@r²SCAN quasiparticle energies with their ground state (8 atoms, 4×4×4 k-mesh, 518 bands, 100 eV screening cutoff): 25 s on 16 vCPUs (AMD EPYC).", "G₀W₀@r²SCAN quasiparticle energies with their ground state (8 atoms, 6×6×6 k-mesh, 518 bands, 100 eV screening cutoff): 31 s on 60 vCPUs (AMD EPYC).", "r²SCAN+rVV10 single point with band energies, 3 runs (8 atoms, 147 k-points): from 9 s (bands at 1 k-point) to 13 s (bands at 21 k-points) on 4 vCPUs (AMD EPYC), summing to 35 s.", "G₀W₀@r²SCAN quasiparticle energies without the basis correction, with their ground state (8 atoms, 4×4×4 k-mesh, 518 bands, 100 eV screening cutoff): 67 s on 4 vCPUs (Intel Xeon).", "G₀W₀@r²SCAN quasiparticle energies with the basis correction, with their ground state (8 atoms, 4×4×4 k-mesh, 338 bands, 100 eV screening cutoff): 69 s on 4 vCPUs (Intel Xeon).", "r²SCAN single point, 2 runs (8 atoms): 9 s (75 k-points) and 17 s (200 k-points) on 4 vCPUs (AMD EPYC).", "r²SCAN single point with band energies, 2 runs (8 atoms, 147 k-points): 14 s (bands at 3 k-points) and 30 s (bands at 70 k-points) on 4 vCPUs (AMD EPYC).", "r²SCAN+SOC single point with band energies (8 atoms, 75 k-points, with a search for the band edges over many further k-points): 20 s on 16 vCPUs (AMD EPYC).", "r²SCAN single point with band energies (8 atoms, 147 k-points, bands at 1 k-point): 17 s on 4 vCPUs (AMD EPYC).", "Together these used 62 vCPU-minutes."]}}